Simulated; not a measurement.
{"formula": "Mg2CuAu9", "space_group": "P4/mmm", "property": "orbital make-up of the electronic states", "method": {"name": "r²SCAN, with Löwdin's projections of the states", "program": "our DFT code", "known_error": "In our tests on 61 crystals, our DFT code and VASP agreed within 0.05 eV on a centre and 1 point on a share nine times in ten, but another choice of orbitals often changes a share by 10 to 60% of itself, and typically moves a centre by 0.1 eV, or by 0.3 for an early metal's d and 0.7 for a metal's p."}, "notes": ["Our DFT code projects the states on free atoms' orbitals, made orthogonal by Löwdin's method, and our own script averages over energy, so counts and shares are approximate.", "A shell's centre is the mean energy of the middle 80% of its filled states, over all its element's atoms, and its marks are the means around their 10% and 90% points. Its count includes its share of the bonds, so a formally empty shell has one too.", "Energies are from the Fermi level, and states are counted down to −12 eV. A shell may have gaps between its marks, so its centre is a mean and needn't be a level. Weight in a distant band can pull a mark far out, and the centre too.", "Densities of states are of both spins, and are converged to about 5%, except beside narrow peaks and in dips. Those at the Fermi level are averaged over about 0.1 eV, so beside a steep edge they take in its tail.", "These states are calculated without spin–orbit coupling, which would split Au 5d."], "caution": "Some of these results are doubtful; see the notes after them.", "structure": {"cell": {"a": 4.07, "c": 12.231}, "sites": [["Mg", "2g", 0, 0, 0.3291], ["Cu", "1a", 0, 0, 0], ["Au", "1c", 0.5, 0.5, 0], ["Au", "2e", 0, 0.5, 0.5], ["Au", "2h", 0.5, 0.5, 0.3304], ["Au", "4i", 0, 0.5, 0.1616]], "relaxed_in": "r²SCAN", "starting_structure": "a calculated one from the Alexandria database"}, "values": {"filled_shells": {"Cu 3d": {"electrons_per_atom": 9.8, "centre_eV": -2.33, "lower_mark_eV": -4.0, "upper_mark_eV": -1.8}, "Au 5d": {"electrons_per_atom": 9.8, "centre_eV": -4.8, "lower_mark_eV": -6.6, "upper_mark_eV": -2.8}}, "states_at_the_fermi_level_per_eV_per_atom": 0.29, "mean_states_per_eV_per_atom_in_ranges_from_the_fermi_level": {"−1.5 to 0 eV": 0.27, "−0.3 to 0 eV": 0.31, "0 to 0.3 eV": 0.31, "0 to 1.5 eV": 0.27}, "shares_at_the_fermi_level_percent": {"Au 5d": 24, "Cu 3d": 2, "the rest": 74}, "states_at_the_fermi_level_per_eV_per_atom_of_its_element": {"Cu 3d": 0.065, "Au 5d": 0.095}}, "ground_state": {"method": "r²SCAN", "program": "our DFT code", "energy_above_hull_meV_per_atom": 19, "magnetic_order": "none"}, "notes_on_the_results": {"notes": ["Within 1.5 eV of the Fermi level the density of states, per eV and atom and averaged over about 0.1 eV, is highest (0.36) at the lower end of that range. Within 1.5 eV of the Fermi level it is lowest (0.17) at −0.85 eV.", "The rest of the states lies in shells that aren't named, such as most elements' outer s, or in no orbital, as between the atoms. At the Fermi level it is so large that the named shells are a poor description. Most metals' empty p shells aren't projected on, so their neighbours' counts and shares take in part of that weight."]}, "run_times": {"this_property": ["Our DFT code, r²SCAN single point with density of states (12 atoms, 243 k-points, 1,536-point k-mesh for the density of states): 35 s on 16 vCPUs (Intel Xeon)."]}}